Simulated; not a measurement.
{"formula": "Y7Te", "space_group": "Cmcm", "property": "magnetic moments under pressure", "method": {"name": "r²SCAN, from cells of slightly less and more volume with the shape and atoms relaxed, at 0 K", "program": "dft", "known_error": "In our tests of r²SCAN on three strongly magnetic metals, the net moment's fall with pressure was within 12% of the measured one in two of them, but three times too small in YFe₂, and in 29 crystals whose d ln m/d ln V was 1 or more, another meta-GGA found no magnetic order in half, and typically differed by a factor of two in the rest."}, "notes": ["The values leave out spin–orbit coupling."], "caution": "The crystal's structure or ground state is in some doubt; see the notes after the results.", "structure": {"cell": {"a": 3.888, "b": 12.583, "c": 20.792}, "sites": [["Y", "4c", 0, 0.052, 0.25], ["Y", "8f", 0, 0.1408, 0.0144], ["Y", "8f", 0, 0.2584, 0.6479], ["Y", "8f", 0, 0.4757, 0.1111], ["Te", "4c", 0, 0.3457, 0.25]], "relaxed_in": "r²SCAN", "starting_structure": "a guess, made by putting other elements into another crystal's structure, and relaxing or resizing it with learned potentials"}, "values": {"log_moment_slope_with_log_volume": 1.08, "hydrostatic_bulk_modulus_GPa": 45.6}, "ground_state": {"method": "r²SCAN", "program": "dft", "energy_above_hull_meV_per_atom": 20, "magnetic_order": "ferrimagnetic", "kind_of_order_is_decided_in_this_method": false}, "notes_on_the_results": {"notes": ["With 2% less and more volume (steps of 0.02 in ln V), and the shape and atoms relaxed, in the same magnetic order, the pressure changes by +0.94 and −0.88 GPa, which is a bulk modulus of 45.6 GPa. Each 1% of volume changes a by 0.31%, b by 0.41% and c by 0.27%.", "The integral of the spin density's size, which is 0.37 μB per atom, changes by −2.40% when squeezed and by +1.92% when stretched, so d ln m/d ln V is 1.08. The net moment changes by +0.021 and −0.018 μB per formula unit.", "The remaining notes are on the crystal's structure and ground state.", "The magnetic order is undecided, since the lowest states are too close to rank with confidence. DFT often gives a metal weak moments that the real one lacks, so this one's may not be real.", "In its magnetic order, a distortion shifts atoms by up to 0.05 Å, which is averaged out in the structure that is given."]}, "run_times": {"this_property": ["r²SCAN relaxation in a fixed cell, 9 runs (32 atoms, 96 k-points, spin-polarised): from 5.5 min (3 steps) to 22 min (4 steps) on 16 vCPUs, summing to 2.0 h."]}}